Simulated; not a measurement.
{"formula": "Hf4AuGaN2", "space_group": "P-6m2", "property": "Bader charges", "method": {"name": "r²SCAN, with Bader's analysis of the density", "program": "our DFT code", "known_error": "In our tests on over 100 crystals, our DFT code's and VASP's mean charges of an element differed by 0.01 e in the median, and by about 0.3 e at most, in perchlorates, where our DFT code's match a calculation with all the electrons."}, "notes": ["Sites are numbered by element in the order of the structure's list, and are given only where an element's atoms differ by 0.05 e or more.", "A Bader charge is not an oxidation state: in a salt it's usually smaller, and in an alloy it also counts how the atoms share the space.", "Our own script averages the atoms' charges, and gives any maximum of the density on a bond between two like atoms of a non-metal or metalloid to those atoms.", "Electrons between the atoms, as in an electride, count as an atom's unless the density has a maximum there.", "The values leave out spin–orbit coupling."], "structure": {"cell": {"a": 3.232, "c": 13.82}, "sites": [["Hf", "2g", 0, 0, 0.3419], ["Hf", "2h", "1/3", "2/3", 0.1614], ["Au", "1a", 0, 0, 0], ["Ga", "1d", "1/3", "2/3", 0.5], ["N", "2i", "2/3", "1/3", 0.2504]], "relaxed_in": "r²SCAN", "starting_structure": "a calculated one from the Open Quantum Materials Database"}, "values": {"mean_charges_e": {"Hf": 1.66, "Au": -1.51, "Ga": -1.12, "N": -2.01}, "charges_of_unlike_sites_e": {"Hf1": 1.54, "Hf2": 1.79}, "mean_basin_volumes_Å3": {"Hf": 13.4, "Au": 25.1, "Ga": 22.3, "N": 11.9}}, "ground_state": {"method": "r²SCAN", "program": "our DFT code", "energy_above_hull_meV_per_atom": 65, "magnetic_order": "none"}, "run_times": {"this_property": ["Our DFT code, r²SCAN single point with Bader charges (8 atoms, 900 k-points): 49 s on 4 vCPUs (AMD EPYC)."]}}